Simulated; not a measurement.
{"formula": "BaCd2AsP", "space_group": "P3m1", "property": "orbital make-up of the electronic states", "method": {"name": "r²SCAN+rVV10, with Löwdin's projections of the states", "program": "our DFT code", "known_error": "In our tests on 61 crystals, our DFT code and VASP agreed within 0.05 eV on a centre and 1 point on a share nine times in ten, but another choice of orbitals often changes a share by 10 to 60% of itself, and typically moves a centre by 0.1 eV, or by 0.3 for an early metal's d and 0.7 for a metal's p."}, "notes": ["Our DFT code projects the states on free atoms' orbitals, made orthogonal by Löwdin's method, and our own script averages over energy, so counts and shares are approximate.", "A shell's centre is the mean energy of the middle 80% of its filled states, over all its element's atoms, and its marks are the means around their 10% and 90% points. Its count includes its share of the bonds, so a formally empty shell has one too.", "In our tests against measurement (in arXiv:1505.05245 and arXiv:2007.11150), r²SCAN put the d states of Zn and Cd 1.6 to 3.2 eV too high.", "Energies are from the valence-band top, and states are counted down to −17 eV. A shell may have gaps between its marks, so its centre is a mean and needn't be a level. Weight in a distant band can pull a mark far out, and the centre too.", "The shares of the highest filled and the lowest empty state are means over any states that are degenerate with them. Those within 0.3 eV can differ, since a flatter band nearby can outweigh that state.", "The empty d shell of Ba is projected on for the shares, and not for the counts.", "The d shell of Ba is wide enough to take in part of the neighbours' states, so its weight in the filled states can be too high.", "These states are calculated without spin–orbit coupling, which would split Ba 5p."], "caution": "Some of these results are doubtful; see the notes after them.", "values": {"filled_shells": {"Ba 5p": {"electrons_per_atom": 6.0, "centre_eV": -13.29, "lower_mark_eV": -13.6, "upper_mark_eV": -12.3}, "Cd 4d": {"electrons_per_atom": 10.0, "centre_eV": -8.7, "lower_mark_eV": -9.2, "upper_mark_eV": -8.2}, "As 4s": {"electrons_per_atom": 1.8, "centre_eV": -10.3, "lower_mark_eV": -11.6, "upper_mark_eV": -6.6}, "As 4p": {"electrons_per_atom": 4.8, "centre_eV": -2.07, "lower_mark_eV": -4.9, "upper_mark_eV": -0.7}, "P 3p": {"electrons_per_atom": 4.8, "centre_eV": -2.23, "lower_mark_eV": -5.0, "upper_mark_eV": -0.9}}, "shares_within_0.3_eV_of_the_valence_band_top_percent": {"As 4p": 54, "P 3p": 34, "Ba 5d": 4, "Cd 4d": 4, "the rest": 4}, "shares_within_0.3_eV_of_the_conduction_band_bottom_percent": {"Ba 5d": 9, "P 3p": 5, "As 4s": 4, "As 4p": 2, "the rest": 79}, "shares_of_the_highest_filled_state_percent": {"As 4p": 57, "P 3p": 35, "Cd 4d": 4, "the rest": 3}, "shares_of_the_lowest_empty_state_percent": {"Ba 5d": 15, "As 4s": 7, "the rest": 77}}, "structure": {"cell": {"a": 4.461, "c": 7.623}, "sites": [["Ba", "1a", 0, 0, 0], ["Cd", "1b", "1/3", "2/3", 0.3616], ["Cd", "1c", "2/3", "1/3", 0.6206], ["As", "1b", "1/3", "2/3", 0.7316], ["P", "1c", "2/3", "1/3", 0.2614]], "relaxed_in": "r²SCAN+rVV10", "starting_structure": "a calculated one from the Open Quantum Materials Database"}, "ground_state": {"method": "r²SCAN+rVV10", "program": "our DFT code", "energy_above_hull_meV_per_atom": 3, "magnetic_order": "none"}, "notes_on_the_results": {"notes": ["The highest energy at which Ba 5p holds most of the states is −13.02 eV, and the next band begins 1.75 eV above that.", "The rest of the states lies in shells that aren't named, such as most elements' outer s, or in no orbital, as between the atoms. At the conduction-band bottom it is so large that the named shells are a poor description. Most metals' empty p shells aren't projected on, so their neighbours' counts and shares take in part of that weight.", "The remaining notes are on the crystal's structure and ground state.", "At its size, the gap in r²SCAN+rVV10 is typically 20 to 40% too narrow, by our tests, and can be under half the real one."]}, "run_times": {"this_property": ["Our DFT code, r²SCAN+rVV10 single point with density of states, 2 runs (5 atoms, 256 k-points, 1,568-point k-mesh for the density of states): 15 to 21 s each on 16 vCPUs (Intel Xeon).", "Of these, the runs added for the analysis of the shells (methods run: r²SCAN+rVV10) used 4.0 vCPU-minutes.", "Of these, the runs added for the analysis of the band edges (methods run: r²SCAN+rVV10) used 5.6 vCPU-minutes.", "A calculation may also rest on runs that weren't added for it."]}}